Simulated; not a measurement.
{"formula": "Ca2ScCrO6", "space_group": "P2_1/c", "property": "orbital make-up of the electronic states", "method": {"name": "r²SCAN+U (U = 1 eV on Cr), with Löwdin's projections of the states", "program": "our DFT code", "known_error": "In our tests on eleven compounds of Cr to Ni, VASP's U, which acts on other orbitals than our DFT code's, gave the d states 1 to 9 points more of the valence edge, in one made the lowest empty state another band's, and moved the d states' centre up by up to 0.4 eV and the anion's p down by up to 0.6 in the five where those were compared, while another choice of orbitals often changes a share by 10 to 60% of itself."}, "notes": ["Our DFT code projects the states on free atoms' orbitals, made orthogonal by Löwdin's method, and our own script averages over energy, so counts and shares are approximate.", "A shell's centre is the mean energy of the middle 80% of its filled states, over all its element's atoms, and its marks are the means around their 10% and 90% points. Its count includes its share of the bonds, so a formally empty shell has one too.", "What a shell has below the lowest energy that is counted, as in the 2s bands of N, O and F, is left out, so its count can be short.", "Energies are from the valence-band top, and states are counted down to −12 eV. A shell may have gaps between its marks, so its centre is a mean and needn't be a level. Weight in a distant band can pull a mark far out, and the centre too.", "The U lowers the filled states of the shell that it acts on and raises the empty ones, so these figures depend on its size.", "The shares of the highest filled and the lowest empty state are means over any states that are degenerate with them. Those within 0.3 eV can differ, since a flatter band nearby can outweigh that state.", "The rest of the states lies in shells that aren't named, such as most elements' outer s, or in no orbital, as between the atoms. Most metals' empty p shells aren't projected on, so their neighbours' counts and shares take in part of that weight.", "The empty d shell of Ca is projected on for the shares, and not for the counts.", "The d shells of Ca and Sc are wide enough to take in part of the neighbours' states, so their weight in the filled states can be too high.", "The remaining notes are on the crystal's structure and ground state.", "r²SCAN+U can choose the wrong magnetic order, or give one to a crystal that really has none."], "caution": "The crystal's structure or ground state is in some doubt; see the notes after the results.", "structure": {"cell": {"a": 5.346, "b": 5.494, "c": 9.327, "beta": 124.47}, "sites": [["Ca", "4e", 0.2599, 0.0494, 0.7512], ["Sc", "2a", 0, 0, 0], ["Cr", "2d", 0.5, 0, 0.5], ["O", "4e", 0.1816, 0.0241, 0.262], ["O", "4e", 0.2647, 0.6885, 0.0395], ["O", "4e", 0.3526, 0.216, 0.0448]], "relaxed_in": "r²SCAN+U (U = 1 eV on Cr)", "starting_structure": "a calculated one from the Alexandria database"}, "values": {"filled_shells": {"Sc 3d": {"electrons_per_atom": 1.3, "centre_eV": -3.1, "lower_mark_eV": -4.8, "upper_mark_eV": -1.3}, "Cr 3d": {"electrons_per_atom": 3.9, "centre_eV": -4.04, "lower_mark_eV": -5.1, "upper_mark_eV": -0.9}, "O 2p": {"electrons_per_atom": 5.0, "centre_eV": -2.6, "lower_mark_eV": -4.7, "upper_mark_eV": -0.9}}, "shares_within_0.3_eV_of_the_valence_band_top_percent": {"O 2p": 54, "Cr 3d": 39, "Ca 3d": 2, "Sc 3d": 1, "the rest": 4}, "shares_within_0.3_eV_of_the_conduction_band_bottom_percent": {"Cr 3d": 60, "O 2p": 30, "Sc 3d": 4, "Ca 3d": 2, "the rest": 4}, "shares_of_the_highest_filled_state_percent": {"O 2p": 56, "Cr 3d": 39, "Ca 3d": 1, "the rest": 4}, "shares_of_the_lowest_empty_state_percent": {"Cr 3d": 64, "O 2p": 24, "Sc 3d": 6, "Ca 3d": 2, "the rest": 4}, "other_spins_edge_below_the_valence_band_top_eV": 0.68, "other_spins_edge_above_the_conduction_band_bottom_eV": 1.05, "top_and_bottom_have_opposite_spins": false}, "ground_state": {"method": "r²SCAN+U", "program": "our DFT code", "energy_above_hull_meV_per_atom": 84, "magnetic_order": "ferromagnetic"}, "notes_on_the_results": {"notes": ["The remaining notes are on the crystal's structure and ground state.", "The gap depends on the magnetic order: on the k-points of the final runs in r²SCAN+U, an order with opposed spins at +8.7 meV per Cr has a gap about 0.4 eV wider than the given order's.", "The electrons with a U may settle in several states, and this is the lowest that a search found in this cell.", "In our tests on oxides of tetravalent or pentavalent Cr, so narrow a gap in r²SCAN with a U was typically a quarter of HSE06's. So it may be several times too narrow, though the only one that we could set against measurement was too wide."]}, "run_times": {"this_property": ["Our DFT code, r²SCAN+U single point with density of states, 2 runs (20 atoms, 144 k-points, 880-point k-mesh for the density of states, spin-polarised): 93 s to 2.1 min each on 16 vCPUs (AMD EPYC).", "Of these, the runs added for the analysis of the shells (methods run: r²SCAN+U) used 25 vCPU-minutes.", "Of these, the runs added for the analysis of the band edges (methods run: r²SCAN+U) used 33 vCPU-minutes.", "A calculation may also rest on runs that weren't added for it."]}}